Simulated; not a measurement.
{"formula": "Pd5GeAs", "space_group": "P4/mmm", "property": "electric field gradients and quadrupole couplings", "method": {"name": "r²SCAN", "program": "dft", "known_error": "In our tests on 74 crystals, 83 quadrupole couplings of various elements lay typically 10% from the measured ones, and within 25% four times in five, though small ones can be far off."}, "notes": ["The gradients are for atoms at rest. Vzz is the tensor's principal value of largest size. A coupling is the size of eQVzz/h, for the isotope's tabulated quadrupole moment Q (Stone, IAEA, INDC(NDS)-0833, 2021). A site's number counts its element's sites in the structure's order."], "caution": "Some of these results are doubtful; see the notes after them.", "values": {"sites": {"Pd1": {"Vzz_1e21_V_per_m2": null}, "Pd2": {"Vzz_1e21_V_per_m2": null}, "Ge": {"Vzz_1e21_V_per_m2": -0.27, "asymmetry": 0.0, "isotope": "73Ge", "quadrupole_coupling_size_MHz": 1.29, "highest_NQR_line_MHz": 0.216}, "As": {"Vzz_1e21_V_per_m2": 0.16, "asymmetry": 0.0, "Vzz_axis": "along c", "isotope": "75As", "quadrupole_coupling_size_MHz": 1.17, "highest_NQR_line_MHz": 0.585}}}, "structure": {"cell": {"a": 3.951, "c": 6.968}, "sites": [["Pd", "1a", 0, 0, 0], ["Pd", "4i", 0, 0.5, 0.2791], ["Ge", "1c", 0.5, 0.5, 0], ["As", "1b", 0, 0, 0.5]], "relaxed_in": "r²SCAN", "starting_structure": "a calculated one from the Alexandria database"}, "ground_state": {"method": "r²SCAN", "program": "dft", "energy_above_hull_meV_per_atom": 57, "magnetic_order": "none"}, "notes_on_the_results": {"notes": ["In 10²¹ V/m², Vzz comes out as −4.8 (asymmetry 0.00) at Pd1 and −3.17 (asymmetry 0.42) at Pd2. That isn't given as a value, since it's what is left of large parts that cancel, on which our codes have disagreed.", "At As, a coarser mesh of k-points changes the gradient by 5%.", "By Löwdin's projections, As's p orbital along the axis of Vzz holds 1.20 electrons, and the two across it 1.18 each on average. These counts move charge from anions to cations, so they compare only between sites with like neighbours, and to about 0.03 electron. In our tests an imbalance of under 0.2 electron followed the gradient poorly.", "At Ge, a coarser mesh of k-points may change the gradient by up to a quarter, or by 0.04 × 10²¹ V/m² where it is small."]}, "run_times": {"this_property": ["r²SCAN single point with electric field gradients (7 atoms, 3,600 k-points): 11 s on 16 vCPUs (AMD EPYC).", "r²SCAN single point with electric field gradients (7 atoms, 1,690 k-points): 25 s on 4 vCPUs (AMD EPYC).", "r²SCAN single point (7 atoms, 810 k-points): 21 s on 4 vCPUs (AMD EPYC).", "Together these used 6.0 vCPU-minutes."]}}